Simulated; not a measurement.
{"formula": "BaSnGeO5", "space_group": "C2/c", "property": "spin–orbit splittings at the band edges", "method": {"name": "r²SCAN with spin–orbit coupling", "program": "dft", "known_error": "In our tests on 11 semiconductors with no atom heavier than tellurium, r²SCAN's split-off energies were typically 5% under the measured ones (in Carrier and Wei, arXiv:cond-mat/0403409), while its gaps are usually too narrow, and its spin splittings have had only one test against measurement (Sakano et al., arXiv:1205.3005)."}, "notes": ["The bands, and so the gap, were made self-consistent with spin–orbit coupling, with no atom moved.", "The crystal has an inversion, which with time reversal keeps every level twofold, so no band's spins are split.", "Coordinates of k are in the reciprocal axes of the conventional cell.", "The remaining notes are on the crystal's structure and ground state.", "The gap in r²SCAN is typically 20 to 30% too narrow, by our tests."], "structure": {"cell": {"a": 7.101, "b": 9.57, "c": 7.412, "beta": 113.46}, "sites": [["Ba", "4e", 0, 0.3382, 0.25], ["Sn", "4a", 0, 0, 0], ["Ge", "4e", 0, 0.6918, 0.25], ["O", "4e", 0, 0.0688, 0.25], ["O", "8f", 0.096, 0.2026, 0.6099], ["O", "8f", 0.1896, 0.4205, 0.9142]], "relaxed_in": "r²SCAN", "starting_structure": "a calculated one from the Alexandria database"}, "values": {"r²SCAN_gap_without_the_coupling_eV": 3.01, "r²SCAN_gap_with_the_coupling_eV": 3.01, "valence_top_at": "near k = (0.41, 0.02, −0.02)", "conduction_bottom_at": "Γ", "valence_spin_splitting_meV": 0, "valence_spin_splitting_coefficient_α_eV_Å": 0, "conduction_spin_splitting_meV": 0, "conduction_spin_splitting_coefficient_α_eV_Å": 0}, "ground_state": {"method": "r²SCAN", "program": "dft", "energy_above_hull_meV_per_atom": 19, "magnetic_order": "none"}, "notes_on_the_results": {"notes": ["Without the coupling, neither edge is a threefold level that lies clear of the other bands, so no split-off energy is given."]}, "run_times": {"this_property": ["r²SCAN+SOC single point with band energies (16 atoms, 45 k-points, with a search for the band edges over many further k-points): 25 s on 16 vCPUs (AMD EPYC)."]}}